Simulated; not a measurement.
{"series": "dissociative adsorption, as the face changes (reaction: AsCl₃(g) → AsCl₂* + Cl*; crystal: Si; cover of the other sites: H)", "what_changes": "the face", "about": "These values are gathered from the members' own records, and the series may have further members that aren't given here. A pair of members is compared in the methods that have both. The methods disagree on it if two put it in opposite orders, each by more than any stated margin, and it's otherwise too close to tell if one is within that margin. Signs are counted likewise. A percentage is null where the mean size is within the margin. Agreement between methods doesn't show that they're right.", "quantities": [{"quantity": "the adsorption energy, in eV", "methods_and_checks": [{"for": ["(001)-2×1 with rebonded SB steps, at two neighbouring rebonded atoms at a step's foot (bare Si and bare Si)"], "about": "Plane-wave PAW DFT on slabs in the DFT code, with no zero-point terms. A learned potential proposed the structures, r²SCAN+rVV10 converged them, and any other method is a single point on those. This sort of step missed our check against measurements. Against 3 measured activation energies of hydrides' and HCl's sticking on Si(001) and Ge(001), with zero-point terms added and the lowest of our mechanisms for each, r²SCAN+rVV10 was off by 0.33 eV on average (98% of their mean size), and too low in each. On the same structures the error was 0.26 eV (77%) in HSE06-D3(BJ), 0.21 eV (62%) in rev-vdW-DF2, 0.19 eV (57%) in RPBE. An apparent activation energy of sticking is only a rough measure of the saddle's energy from the gas. RPBE has no dispersion term, so can put a state that dispersion binds, as it does a large adsorbed molecule, far too high. The methods' agreement is therefore also counted without it."}, {"for": ["(001)-2×1, at the two atoms of one dimer (bare Si and bare Si)", "(110), at two bonded surface atoms (bare Si and bare Si)"], "about": "Plane-wave PAW DFT on slabs in the DFT code, with no zero-point terms. A learned potential proposed the structures, r²SCAN+rVV10 converged them, and any other method is a single point on those. This sort of step missed our check against measurements. Against 3 measured activation energies of hydrides' and HCl's sticking on Si(001) and Ge(001), with zero-point terms added and the lowest of our mechanisms for each, r²SCAN+rVV10 was off by 0.33 eV on average (98% of their mean size), and too low in each. On the same structures the error was 0.26 eV (77%) in HSE06-D3(BJ), 0.21 eV (62%) in rev-vdW-DF2, 0.19 eV (57%) in RPBE. An apparent activation energy of sticking is only a rough measure of the saddle's energy from the gas. RPBE has no dispersion term, so can put a state that dispersion binds, as it does a large adsorbed molecule, far too high. The methods' agreement is therefore also counted without it. A value “on a cluster” is a hybrid's on the slab, corrected to the named method on a cluster that is cut from it, and so isn't independent of that hybrid's."}], "members": [{"member": "(001)-2×1 with rebonded SB steps, at two neighbouring rebonded atoms at a step's foot (bare Si and bare Si)", "r²SCAN+rVV10": -1.55, "HSE06-D3(BJ)": -1.72, "rev-vdW-DF2": -1.66, "RPBE": -0.49, "ωB97M-V": -1.67}, {"member": "(001)-2×1, at the two atoms of one dimer (bare Si and bare Si)", "r²SCAN+rVV10": -0.52, "HSE06-D3(BJ)": -0.66, "rev-vdW-DF2": -0.51, "RPBE": 0.09, "ωB97M-V on a cluster": -0.49}, {"member": "(110), at two bonded surface atoms (bare Si and bare Si)", "r²SCAN+rVV10": -0.54, "CCSD(T) on a cluster": -0.53, "HSE06-D3(BJ)": -0.72, "rev-vdW-DF2": -0.54, "RPBE": 0.18, "ωB97M-V on a cluster": -0.5}], "agreement": {"margin": 0.03, "all methods but RPBE and ωB97M-V on a cluster and CCSD(T) on a cluster": {"on_each_member's_sign": {"agree": 3, "disagree": 0}, "on_each_pair's_order": {"agree": 2, "disagree": 0, "too_close_to_tell": 1}}, "all methods": {"on_each_member's_sign": {"agree": 1, "disagree": 2}, "on_each_pair's_order": {"agree": 2, "disagree": 1}}, "HSE06-D3(BJ) against r²SCAN+rVV10": {"on_each_member's_sign": {"agree": 3, "disagree": 0}, "on_each_pair's_order": {"agree": 2, "disagree": 0, "too_close_to_tell": 1}, "mean_difference": -0.163, "mean_absolute_difference_as_percent_of_the_mean_size": 18.8, "mean_absolute_difference_in_changes_between_members_as_percent_of_their_mean_size": 3.9}, "rev-vdW-DF2 against r²SCAN+rVV10": {"on_each_member's_sign": {"agree": 3, "disagree": 0}, "on_each_pair's_order": {"agree": 2, "disagree": 0, "too_close_to_tell": 1}, "mean_difference": -0.0333, "mean_absolute_difference_as_percent_of_the_mean_size": 4.6, "mean_absolute_difference_in_changes_between_members_as_percent_of_their_mean_size": 11.7}, "RPBE against r²SCAN+rVV10": {"on_each_member's_sign": {"agree": 1, "disagree": 2}, "on_each_pair's_order": {"agree": 2, "disagree": 0, "too_close_to_tell": 1}, "mean_difference": 0.797, "mean_absolute_difference_as_percent_of_the_mean_size": 91.6, "mean_absolute_difference_in_changes_between_members_as_percent_of_their_mean_size": 43.7}, "ωB97M-V on a cluster against r²SCAN+rVV10": {"on_each_member's_sign": {"agree": 2, "disagree": 0}, "on_each_pair's_order": {"agree": 0, "disagree": 0, "too_close_to_tell": 1}, "mean_difference": 0.035, "mean_absolute_difference_as_percent_of_the_mean_size": 6.6, "mean_absolute_difference_in_changes_between_members_as_percent_of_their_mean_size": null}}}, {"quantity": "the reaction energy, in eV", "methods_and_checks": [{"for": ["(001)-2×1 with rebonded SB steps, at two neighbouring rebonded atoms at a step's foot (bare Si and bare Si)"], "about": "Plane-wave PAW DFT on slabs in the DFT code, with no zero-point terms. A learned potential proposed the structures, r²SCAN+rVV10 converged them, and any other method is a single point on those. This sort of step missed our check against measurements. Against 3 measured activation energies of hydrides' and HCl's sticking on Si(001) and Ge(001), with zero-point terms added and the lowest of our mechanisms for each, r²SCAN+rVV10 was off by 0.33 eV on average (98% of their mean size), and too low in each. On the same structures the error was 0.26 eV (77%) in HSE06-D3(BJ), 0.21 eV (62%) in rev-vdW-DF2, 0.19 eV (57%) in RPBE. An apparent activation energy of sticking is only a rough measure of the saddle's energy from the gas. RPBE has no dispersion term, so can put a state that dispersion binds, as it does a large adsorbed molecule, far too high. The methods' agreement is therefore also counted without it."}, {"for": ["(001)-2×1, at the two atoms of one dimer (bare Si and bare Si)", "(110), at two bonded surface atoms (bare Si and bare Si)"], "about": "Plane-wave PAW DFT on slabs in the DFT code, with no zero-point terms. A learned potential proposed the structures, r²SCAN+rVV10 converged them, and any other method is a single point on those. This sort of step missed our check against measurements. Against 3 measured activation energies of hydrides' and HCl's sticking on Si(001) and Ge(001), with zero-point terms added and the lowest of our mechanisms for each, r²SCAN+rVV10 was off by 0.33 eV on average (98% of their mean size), and too low in each. On the same structures the error was 0.26 eV (77%) in HSE06-D3(BJ), 0.21 eV (62%) in rev-vdW-DF2, 0.19 eV (57%) in RPBE. An apparent activation energy of sticking is only a rough measure of the saddle's energy from the gas. RPBE has no dispersion term, so can put a state that dispersion binds, as it does a large adsorbed molecule, far too high. The methods' agreement is therefore also counted without it. A value “on a cluster” is a hybrid's on the slab, corrected to the named method on a cluster that is cut from it, and so isn't independent of that hybrid's."}], "members": [{"member": "(001)-2×1 with rebonded SB steps, at two neighbouring rebonded atoms at a step's foot (bare Si and bare Si)", "r²SCAN+rVV10": -3.45, "HSE06-D3(BJ)": -3.71, "rev-vdW-DF2": -3.4, "RPBE": -2.51, "ωB97M-V": -3.94}, {"member": "(001)-2×1, at the two atoms of one dimer (bare Si and bare Si)", "note": "In RPBE another of its products lies lower.", "r²SCAN+rVV10": -3.25, "HSE06-D3(BJ)": -3.48, "rev-vdW-DF2": -2.99, "RPBE": -2.03}, {"member": "(110), at two bonded surface atoms (bare Si and bare Si)", "r²SCAN+rVV10": -3.14, "CCSD(T) on a cluster": -3.34, "HSE06-D3(BJ)": -3.34, "rev-vdW-DF2": -2.87, "RPBE": -1.88, "ωB97M-V on a cluster": -3.31}], "agreement": {"margin": 0.03, "all methods but RPBE and CCSD(T) on a cluster and ωB97M-V on a cluster": {"on_each_member's_sign": {"agree": 3, "disagree": 0}, "on_each_pair's_order": {"agree": 3, "disagree": 0}}, "all methods": {"on_each_member's_sign": {"agree": 3, "disagree": 0}, "on_each_pair's_order": {"agree": 3, "disagree": 0}}, "HSE06-D3(BJ) against r²SCAN+rVV10": {"on_each_member's_sign": {"agree": 3, "disagree": 0}, "on_each_pair's_order": {"agree": 3, "disagree": 0}, "mean_difference": -0.23, "mean_absolute_difference_as_percent_of_the_mean_size": 7.0, "mean_absolute_difference_in_changes_between_members_as_percent_of_their_mean_size": 19.4}, "rev-vdW-DF2 against r²SCAN+rVV10": {"on_each_member's_sign": {"agree": 3, "disagree": 0}, "on_each_pair's_order": {"agree": 3, "disagree": 0}, "mean_difference": 0.193, "mean_absolute_difference_as_percent_of_the_mean_size": 5.9, "mean_absolute_difference_in_changes_between_members_as_percent_of_their_mean_size": 71.0}, "RPBE against r²SCAN+rVV10": {"on_each_member's_sign": {"agree": 3, "disagree": 0}, "on_each_pair's_order": {"agree": 3, "disagree": 0}, "mean_difference": 1.14, "mean_absolute_difference_as_percent_of_the_mean_size": 34.8, "mean_absolute_difference_in_changes_between_members_as_percent_of_their_mean_size": 103.2}}}]}